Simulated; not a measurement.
{"formula": "MnNiRhAl", "space_group": "F-43m", "property": "magnetic ground state among collinear orders", "method": {"name": "r²SCAN", "program": "dft", "known_error": "On metals of V to Ni other than oxides and halides in our tests, it told rightly whether a magnet has a net moment or is an antiferromagnet in 82 of 96, made strong magnets' net moments 14% too large on average, and gave moments to 13 of 22 that have no magnetic order. Its competing phases and elements may have used any of our builds. Put on one zero, their energies agreed within 0.13 meV per atom in nine of ten, but about one magnetic run in fifty ended in another state."}, "notes": ["The moments are spins alone, and a site's is that within a sphere whose radius is about 0.4 of its atom's shortest bond.", "The polarisation is averaged over about 0.1 eV.", "Moments that are too large can reverse the polarisation's sign, as they do in iron.", "In our tests r²SCAN made most magnetic metals' net moments too large, a few by over half. A weak moment can be several times too large, and even a large one may not be real."], "caution": "Some of these results are doubtful; see the notes after them.", "values": {"magnetic_order": "ferromagnetic", "kind_of_order_is_decided_in_this_method": true, "net_moment_μB_per_formula_unit": 4.96, "magnetisation_T": 1.12, "site_moments_μB": {"Mn": 3.74, "Ni": 0.78, "Rh": 0.52, "Al": -0.04}, "spin_polarisation_at_fermi_level_percent": 45, "list_of_orders": [{"order": "parallel spins", "energy_meV_per_magnetic_atom": 0}, {"order": "spins opposed in 1/4 of the Mn–Mn pairs at 4.18 Å and half at 5.91 Å", "energy_meV_per_magnetic_atom": 66}, {"order": "spins opposed in 2/3 of the Mn–Mn pairs at 4.18 Å and none at 5.91 Å", "energy_meV_per_magnetic_atom": 84}, {"order": "spins opposed in half of the Mn–Mn pairs at 4.18 Å and all at 5.91 Å", "energy_meV_per_magnetic_atom": 92}]}, "structure": {"cell": {"a": 5.912}, "sites": [["Mn", "4a", 0, 0, 0], ["Ni", "4c", 0.25, 0.25, 0.25], ["Rh", "4d", 0.75, 0.75, 0.75], ["Al", "4b", 0.5, 0.5, 0.5]], "relaxed_in": "r²SCAN", "starting_structure": "a calculated one from the Open Quantum Materials Database"}, "ground_state": {"method": "r²SCAN", "program": "dft", "energy_above_hull_meV_per_atom": 51}, "notes_on_the_results": {"notes": ["By their coarse meshes of k-points, the list's energies can be several meV off.", "This is the lowest state found from six collinear starts. The list's distances and energies, per Mn or Ni atom, are from rougher runs with fewer k-points, on the structure relaxed from parallel spins. One opposed order ends in a cell of another shape, which differs from this one by a strain of up to 8%, and lies 49 meV per Mn or Ni atom above this state. That isn't a coupling of the spins. An order that turns over less often, as with two layers up and two down, or unevenly, as with one spin in four, lies closer to parallel spins, at +66 meV per Mn or Ni atom in the rougher runs, but isn't counted as the best other state. The list leaves out further states, from +94 up."]}}